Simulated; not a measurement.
{"formula": "HfVAl6", "space_group": "P4/mmm", "property": "optical response and colour of a metal", "method": {"name": "r²SCAN", "program": "dft", "known_error": "In our tests on 21 metals, its reflectance near 633 nm missed the measured one by 4 percentage points in the median, but by 19 to 28 in copper, TiN and AuAl₂, and in an earlier test by 38 in VN."}, "notes": ["The spectrum is that of independent particles, without local fields or spin–orbit coupling. The free electrons' damping isn't calculated, but taken as 0.1 eV. The transitions between bands are smeared by 0.1 eV, and their lifetimes, which would smooth peaks and dips, are left out.", "A reflectance is a flat surface's at normal incidence, and the colour is that of its mirror reflection in daylight. They and ε are means over polarisations. The film is free-standing and has that mean ε, and the sunlight is AM1.5G. The sphere is far smaller than the wavelength, and a value for a range is a mean over photon energy.", "These are the figures of the magnetic order that is given, and can change much with that order. The plasma energy and colour can be far off if the moments are false.", "The lowest plasmon is taken as the first energy at which ε₁ rises through zero with an ε₂ under 2, or under 5 if that zero is sharp. The strongest peak of energy loss can lie far higher. Over 8 eV ε₁ often grazes zero, so the plasmon can be many eV wide, and another zero could have counted. Its energy hasn't been tested against measurement."], "caution": "The crystal's structure or ground state is in some doubt; see the notes after the results.", "values": {"unscreened_plasma_energy_of_free_electrons_eV": 2.79, "least_unscreened_plasma_energy_over_polarisations_eV": 2.23, "polarisation_of_plasmon_and_onset": "across c", "lowest_plasmon_eV": 17.08, "interband_onset_eV": null, "reflectance_percent": {"450 nm": 55, "550 nm": 57, "633 nm": 50, "650 nm": 50}, "permittivity_at_633_nm": {"ε1": 17, "ε2": 22}, "interband_ε2": {"0.5 eV": 33, "0.75 eV": 28, "1 eV": 20, "1.25 eV": 21, "1.5 eV": 25, "2 eV": 22, "3 eV": 24, "5 eV": 14}, "colour_CIELAB": {"L*": 79, "a*": -4, "b*": 0, "C*": 4}, "sunlight_absorbed_by_an_opaque_piece_percent": 47, "daylight_through_a_10_nm_film_percent": 14, "width_of_hyperbolic_range_eV": 0.0, "absorption_of_a_small_sphere_in_water_um2_per_um3": {"400 to 700 nm": 7.9, "700 to 1350 nm": 3.5}, "mean_interband_ε2_from_800_to_2500_nm": 24}, "structure": {"cell": {"a": 3.835, "c": 8.558}, "sites": [["Hf", "1a", 0, 0, 0], ["V", "1d", 0.5, 0.5, 0.5], ["Al", "1b", 0, 0, 0.5], ["Al", "1c", 0.5, 0.5, 0], ["Al", "4i", 0, 0.5, 0.261]], "relaxed_in": "r²SCAN", "starting_structure": "a guess, made by putting other elements into a structure that a learned potential had relaxed, and scaling its cell"}, "ground_state": {"method": "r²SCAN", "program": "dft", "energy_above_hull_meV_per_atom": 23, "magnetic_order": "ferromagnetic", "kind_of_order_is_decided_in_this_method": false}, "notes_on_the_results": {"notes": ["The free electrons' plasma energy is 2.79 eV (3.0 across c and 2.2 along c). The plasmon is given for light polarised across c, where the crystal conducts best. That polarisation's ε₁ first rises through zero at 0.50 eV, but with an ε₂ of 37 that is too damped to count as a plasmon. The lowest zero that is sharp, or has little loss, is the plasmon at 17.08 eV.", "Up to 8 eV, the mean ε₂ of the transitions between bands has a local peak of 31 at 2.3 eV. For light polarised across c, the ε₂ of the transitions between bands is already over 1 at 0.3 eV, the lowest energy that is looked at, so no onset is given. A clear window, in which it stays under 1 just above the plasmon, is looked for only where the plasmon lies under 5 eV.", "At 633 nm, by axis, ε is 18 + 16i across c and 17 + 33i along c. Depending on the polarisation, it reflects 47% across c and 57% along c, a contrast of 10 points.", "The absorption of a small sphere of it in water has no strong, clear peak between 0.5 and 5 eV, but rises to 36 μm² per μm³ by 5 eV. The sphere's plasmon needs ε₁ near −3.5 and a small ε₂.", "From 2.40 eV to 2.70 eV, ε₁ is negative for one polarisation and positive for another, and that is the widest of several such stretches. But to count as hyperbolic it has to be larger in size than ε₂ in both, and no such range is 0.05 eV wide. Within that stretch it comes nearest at 2.52 eV, where ε is 12 + 28i across c and −2.3 + 29i along c.", "The remaining notes are on the crystal's structure and ground state.", "The magnetic order is undecided, since the lowest states are too close to rank with confidence. DFT often gives a metal weak moments that the real one lacks, so this one's may not be real."]}, "run_times": {"this_property": ["r²SCAN single point with independent-particle optics (8 atoms, 648 k-points, 324-point k-mesh for the optics, 78 bands, k·p interpolation between the k-points, spin-polarised): 69 s on 4 vCPUs (AMD EPYC)."]}}